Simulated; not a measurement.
{"formula": "ScNiB4", "space_group": "I4/mmm", "property": "relaxed structure and formation energy", "method": {"name": "r²SCAN", "program": "dft", "known_error": "On alloys and other crystals with few anions or none in our tests, it missed measured formation enthalpies by 0.05 eV per atom and volumes by 1.5% on average. Its competing phases and elements may have used any of our builds. Put on one zero, their energies agreed within 0.13 meV per atom in nine of ten, but about one magnetic run in fifty ended in another state."}, "notes": ["A learned potential took the relaxation's first steps, and DFT finished it. No distortion of lower symmetry was looked for, except any that an order of spins or orbitals brings, so the crystal may be unstable against one.", "The hull is built from a list of measured and predicted phases of these elements, in the same method. Most of those were relaxed by a learned potential and then loosely by DFT, which in a few left the potential's cell as it was.", "In our tests the cohesive energies of 22 transition metals missed by 0.4 eV per atom on average, and a compound carries its elements' errors in proportion.", "The states at the Fermi level are averaged over about 0.1 eV.", "A label such as Sc1 counts that element's sites, in the structure's order.", "The formation energy is relative to hcp Sc (ferromagnetic in r²SCAN, unlike the real metal; the moments lower that metal by about 40 meV per Sc atom), ferromagnetic fcc Ni and α-rhombohedral B."], "structure": {"cell": {"a": 7.33, "c": 8.355}, "sites": [["Sc", "4d", 0, 0.5, 0.25], ["Sc", "4e", 0, 0, 0.3011], ["Ni", "8i", 0.2286, 0, 0], ["B", "16l", 0.2243, 0.3888, 0], ["B", "16m", 0.2311, 0.2311, 0.154]], "relaxed_in": "r²SCAN", "before_relaxation": {"source": "a guess, made by putting other elements into another crystal's structure, and relaxing or resizing it with learned potentials", "space_group": "I4/mmm", "cell": {"a": 7.369, "c": 8.365}, "sites": [["Sc", "4d", 0, 0.5, 0.25], ["Sc", "4e", 0, 0, 0.2985], ["Ni", "8i", 0.229, 0, 0], ["B", "16l", 0.2248, 0.3892, 0], ["B", "16m", 0.2313, 0.2313, 0.1537]]}}, "values": {"formation_energy_eV_per_atom": -0.531, "energy_above_hull_meV_per_atom": 74, "cohesive_energy_eV_per_atom": 6.11, "band_gap_eV": 0.0, "states_at_fermi_level_per_eV_per_atom": 0.27, "unenhanced_sommerfeld_coefficient_mJ_per_K2_per_mol_of_atoms": 0.63, "density_g_per_cm3": 4.35, "volume_Å3_per_atom": 9.35, "magnetic_order": "none", "dimensions_of_bonding": 3, "is_polar": false, "nearest_neighbours_Å": {"B–B": 1.63, "Ni–B": 2.02, "Sc–B": 2.69}, "neighbours": {"Sc1": "16 B (8 at 2.72 and 8 at 2.78 Å), 4 Ni at 2.88 Å and 4 Sc at 3.69 Å", "Sc2": "16 B (4 at 2.69, 8 at 2.74 and 4 at 2.81 Å), 4 Ni at 3.02 Å and 5 Sc (1 at 3.32 and 4 at 3.69 Å)", "Ni": "6 B (2 at 2.02 and 4 at 2.13 Å), 2 Ni at 2.37 Å and 4 Sc (2 at 2.88 and 2 at 3.02 Å) [2 more B at 2.85 Å]", "B1": "4 B (1 at 1.63, 1 at 1.71 and 2 at 1.73 Å), 1 Ni at 2.02 Å and 4 Sc (2 at 2.74 and 2 at 2.78 Å)", "B2": "3 B (1 at 1.65 and 2 at 1.73 Å), 2 Ni at 2.13 Å and 4 Sc (1 at 2.69, 2 at 2.72 and 1 at 2.81 Å)"}, "lowest_mixture_of_other_formulas": [{"formula": "Sc2NiB6", "space_group": "Pbam", "share_of_atoms": 0.75, "formation_energy_eV_per_atom": -0.713, "structure_is_from": "OQMD"}, {"formula": "Ni4B3", "space_group": "Pnma", "share_of_atoms": 0.146, "formation_energy_eV_per_atom": -0.283, "structure_is_from": "the Materials Project"}, {"formula": "B", "share_of_atoms": 0.104}], "energy_above_that_mixture_meV_per_atom": 44}, "measured": ["Measured on ScNiB4 (Pbam): volume 8.84 Å³/atom (diffraction)."], "notes_on_the_results": {"notes": ["The crystal lies 74 meV per atom above another structure of this formula, one from the Materials Project in space group Pbam. That structure has a formation energy of −0.605 eV per atom and 8.7 Å³ per atom, and is listed with 24 atoms in its primitive cell. On its own mesh of k-points, that structure's gap is zero in r²SCAN. The Materials Project or the COD lists a sample in that space group.", "The relaxed crystal is itself among the listed phases, one built by analogy with a form of YNiB₄.", "No lower state came from starting with parallel or opposed spins."]}, "run_times": {"relaxation_and_ground_state": ["The learned potential PET-OMat, first guess at the structure, which DFT may not use (24 atoms): 13 s on 4 vCPUs (AMD EPYC).", "r²SCAN single point, 2 runs (24 atoms): 14 s (45 k-points, spin-polarised) and 23 s (192 k-points, light settings) on 4 vCPUs (Intel Xeon).", "r²SCAN single point, 9 runs: from 8 s (24 atoms, 384 k-points) to 33 s (48 atoms, 96 k-points, spin-polarised, light settings) on 16 vCPUs (Intel Xeon), summing to 2.4 min.", "r²SCAN relaxation (24 atoms, 192 k-points, 6 steps): 6 s on 16 vCPUs (AMD EPYC).", "r²SCAN single point with band energies (24 atoms, 192 k-points, bands at 106 k-points): 19 s on 16 vCPUs (Intel Xeon).", "Together these used 49 vCPU-minutes."]}}